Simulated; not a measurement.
{"formula": "C21H17NO", "space_group": "P2_1", "property": "spin–orbit splittings at the band edges", "method": {"name": "r²SCAN with spin–orbit coupling", "program": "dft", "known_error": "In our tests on 11 semiconductors with no atom heavier than tellurium, r²SCAN's split-off energies were typically 5% under the measured ones (in Carrier and Wei, arXiv:cond-mat/0403409), while its gaps are usually too narrow, and its spin splittings have had only one test against measurement (Sakano et al., arXiv:1205.3005)."}, "notes": ["The bands, and so the gap, were made self-consistent with spin–orbit coupling, with no atom moved.", "Coordinates of k are in the reciprocal axes of the conventional cell.", "The remaining notes are on the crystal's structure and ground state.", "In a crystal of molecules, the gap in r²SCAN+rVV10 was typically 35 to 45% narrower than by G₀W₀ in our tests."], "structure": {"cell": {"a": 8.22, "b": 5.59, "c": 15.56, "beta": 88.84}, "sites": [["C", "2a", 0.0055, 0, 0.0764], ["C", "2a", 0.0259, 0.8847, 0.8559], ["C", "2a", 0.0798, 0.1305, 0.3492], ["C", "2a", 0.0942, 0.6729, 0.8856], ["C", "2a", 0.1315, 0.163, 0.4327], ["C", "2a", 0.1253, 0.9272, 0.303], ["C", "2a", 0.1408, 0.421, 0.1368], ["C", "2a", 0.1728, 0.0373, 0.0692], ["C", "2a", 0.2298, 0.2305, 0.6095], ["C", "2a", 0.2307, 0.9937, 0.4731], ["C", "2a", 0.2236, 0.7581, 0.3418], ["C", "2a", 0.2417, 0.2477, 0.0996], ["C", "2a", 0.2703, 0.2678, 0.6944], ["C", "2a", 0.2819, 0.0272, 0.5632], ["C", "2a", 0.2759, 0.7907, 0.4253], ["C", "2a", 0.3664, 0.099, 0.7342], ["C", "2a", 0.3786, 0.8575, 0.6054], ["C", "2a", 0.4225, 0.2904, 0.092], ["C", "2a", 0.4187, 0.8952, 0.6903], ["C", "2a", 0.4258, 0.092, 0.8232], ["C", "2a", 0.4836, 0.2454, 0.2499], ["H", "2a", 0.0032, 0.2649, 0.3201], ["H", "2a", 0.0474, 0.336, 0.9475], ["H", "2a", 0.1023, 1.0232, 0.8279], ["H", "2a", 0.0923, 0.3234, 0.466], ["H", "2a", 0.0848, 0.9032, 0.2378], ["H", "2a", 0.1532, 0.3621, 0.5795], ["H", "2a", 0.194, 0.5868, 0.1592], ["H", "2a", 0.2242, 0.6412, 0.8801], ["H", "2a", 0.2252, 0.4233, 0.729], ["H", "2a", 0.2505, 0.902, 0.0396], ["H", "2a", 0.2596, 0.598, 0.307], ["H", "2a", 0.3527, 0.6543, 0.4529], ["H", "2a", 0.3578, 0.2208, 0.2729], ["H", "2a", 0.4214, 0.6974, 0.5728], ["H", "2a", 0.4503, 0.4215, 0.0418], ["H", "2a", 0.4842, 0.1229, 0.0751], ["H", "2a", 0.4657, 0.5667, 0.761], ["O", "2a", 0.404, 0.2406, 0.8806], ["N", "2a", 0.4894, 0.3828, 0.1706]], "relaxed_in": "r²SCAN+rVV10", "starting_structure": "a measured one from the Crystallography Open Database"}, "values": {"r²SCAN_gap_without_the_coupling_eV": 2.97, "r²SCAN_gap_with_the_coupling_eV": 2.97, "valence_top_at": "zone-boundary point k = (0.5, 0, 0.5)", "conduction_bottom_at": "near k = (0, 0.42, 0.5)", "valence_spin_splitting_meV": 0, "valence_spin_splitting_coefficient_α_eV_Å": "under 0.05", "conduction_spin_splitting_meV": 0}, "ground_state": {"method": "r²SCAN+rVV10", "program": "dft", "energy_above_hull_meV_per_atom": 156, "magnetic_order": "none"}, "notes_on_the_results": {"notes": ["Without the coupling, neither edge is a threefold level that lies clear of the other bands, so no split-off energy is given.", "Spins at the valence edge: the band's two branches lie within 1 meV of each other. Near the zone-boundary point k = (0.5, 0, 0.5) they have no splitting that is linear in k, or one with a coefficient under 0.05 eV Å.", "Spins at the conduction edge: the band's two branches lie within 1 meV of each other. The edge lies 0.094 Å⁻¹ from the zone-boundary point k = (0, 0.5, 0.5), where time reversal makes them meet, and 22 meV lower than the band there. That is more than the splitting, so the edge has been moved by something else, and no linear coefficient describes it.", "The remaining notes are on the crystal's structure and ground state.", "Its volume ends 7% smaller than in the measured structure from which it began. The calculation leaves out thermal and zero-point expansion."]}, "run_times": {"this_property": ["r²SCAN single point, 2 runs (80 atoms): 19 s (12 k-points) and 39 s (60 k-points) on 16 vCPUs (Intel Xeon).", "r²SCAN single point with band energies, 3 runs (80 atoms, 12 k-points): from 20 s (bands at 11 k-points) to 58 s (bands at 46 k-points) on 16 vCPUs (Intel Xeon), summing to 2.0 min.", "r²SCAN+SOC single point with band energies (80 atoms, 12 k-points, with a search for the band edges over many further k-points): 5.2 min on 16 vCPUs (Intel Xeon).", "Together these used 2.2 vCPU-hours."]}}